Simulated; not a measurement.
{"material": "amorphous As₅₀Sn₁₅Sb₅Se₃₀", "nominal_atomic_percent": {"As": 50.0, "Sb": 5.0, "Se": 30.0, "Sn": 15.0}, "how_its_cells_were_made": "A learned potential (a NEP) cooled 6 melts of about 100 atoms (starting temperature 1200 K) at 0.7 K/ps, under 0.3 GPa, and another, PET-MAD, annealed them. VASP, in r²SCAN+rVV10 without spin, then relaxed each glass's atoms and volume at 0 K. The melts were cooled under a load, which was chosen to bring six trial glasses near their measured densities. So fast a quench leaves more disorder than a real glass has, and the composition may really crystallise or unmix.", "cell": "Number 1 of 6. One cell's values scatter about the glass's.", "atoms_in_the_cell": {"As": 49, "Sb": 5, "Se": 29, "Sn": 15}, "structure": {"method": "A learned potential's quench, last relaxed in r²SCAN+rVV10 by our DFT code.", "cubic_cell_side_angstrom": 13.878, "positions_angstrom": {"As": [[13.35, 8.99, 4.0], [11.05, 4.2, 4.2], [12.82, 8.82, 11.23], [11.45, 10.26, 6.47], [13.3, 5.33, 12.19], [0.66, 7.51, 12.41], [3.06, 3.74, 12.16], [0.59, 1.91, 13.77], [6.54, 4.32, 13.02], [10.83, 11.9, 4.65], [3.33, 1.96, 8.83], [4.2, 13.5, 2.66], [8.57, 4.15, 8.27], [1.74, 13.29, 2.39], [1.18, 4.3, 13.58], [8.75, 3.67, 5.0], [7.85, 5.68, 10.04], [4.9, 5.3, 9.31], [4.75, 0.24, 4.97], [11.15, 7.91, 12.83], [9.22, 8.68, 11.55], [5.4, 2.88, 9.91], [1.8, 7.08, 10.23], [1.67, 11.03, 1.43], [7.6, 11.38, 13.65], [5.22, 3.69, 6.25], [1.65, 2.88, 10.36], [7.45, 7.67, 12.9], [12.7, 11.28, 3.18], [0.05, 5.38, 9.73], [3.29, 4.2, 7.71], [0.42, 12.81, 4.44], [6.72, 2.53, 7.86], [9.67, 8.86, 5.53], [11.09, 10.06, 0.24], [3.84, 11.13, 0.12], [11.27, 7.63, 4.11], [0.18, 8.08, 1.73], [0.97, 0.83, 11.53], [5.92, 6.06, 6.5], [3.69, 5.97, 11.31], [9.63, 10.99, 12.33], [8.97, 10.47, 3.72], [6.41, 2.02, 0.08], [7.3, 9.21, 0.93], [2.52, 11.46, 11.94], [9.57, 8.94, 1.83], [9.03, 1.88, 11.2], [8.37, 5.72, 6.37]], "Sb": [[11.74, 5.91, 6.19], [6.57, 0.92, 11.49], [5.1, 11.5, 5.57], [8.89, 5.49, 13.78], [9.05, 7.88, 8.86]], "Se": [[5.12, 6.83, 4.38], [9.84, 5.16, 11.37], [10.37, 10.78, 8.59], [5.17, 5.72, 0.55], [3.18, 13.81, 11.77], [5.54, 11.55, 2.82], [0.81, 10.59, 9.16], [4.53, 12.22, 8.37], [6.09, 11.26, 11.76], [9.69, 0.14, 9.7], [12.39, 7.28, 9.37], [10.94, 3.01, 0.88], [9.34, 13.84, 2.68], [1.83, 11.24, 5.6], [6.81, 9.03, 8.42], [12.13, 2.15, 4.83], [3.81, 8.78, 13.72], [7.7, 12.01, 6.12], [12.58, 6.21, 1.54], [2.08, 6.95, 2.68], [11.32, 13.53, 13.47], [11.82, 3.26, 8.41], [3.45, 3.11, 3.02], [3.29, 8.35, 7.01], [7.84, 3.93, 2.8], [0.49, 11.51, 13.25], [0.36, 5.36, 5.82], [12.67, 13.42, 7.36], [2.64, 0.98, 5.74]], "Sn": [[8.17, 0.68, 5.22], [7.51, 11.66, 8.87], [5.18, 8.66, 11.38], [10.61, 1.22, 7.24], [3.41, 9.84, 9.14], [9.13, 1.13, 0.24], [3.61, 1.72, 0.65], [0.64, 8.93, 6.92], [0.06, 2.78, 6.87], [1.89, 13.04, 7.79], [12.17, 12.48, 9.82], [0.64, 4.7, 2.9], [5.39, 4.75, 2.9], [11.99, 0.6, 2.14], [11.94, 2.11, 12.43]]}}, "density": {"method": "The volume that VASP's r²SCAN+rVV10 gave after the learned potential's quench.", "known_error": "It was about 4% under the measured density in 32 chalcogenide glasses and films.", "g_per_cm3": 5.19}, "thermal_conductivity": {"method": "Calculated by the harmonic theory of Allen and Feldman, in r²SCAN+rVV10 without spin, by our plane-wave PAW DFT code. That relaxed the cell's atoms again at its volume, to 0.003 eV/Å, and found its force constants by perturbation theory, at 300 eV and Γ. They were interpolated to 4×4×4 wavevectors. The long-ranged forces of the Born charges are left out in this cell, where the filled and empty levels at that k-point, which may be a defect's, lie within 0.5 eV, and the levels there are smeared by 0.05 eV. A mode's diffusivity sums its couplings to the others by the heat flux, and we gave that sum's delta function a Gaussian's standard deviation of 0.4 meV, which is four spacings of the lower half of the modes. The modes have Bose–Einstein statistics, and the structure is frozen at every temperature. Anharmonicity, the long free paths of sound waves, any electrons' heat and a film's interfaces are left out.", "known_error": "It usually reads low, and it failed its check on changes. For about 35 chalcogenide glasses and films at room temperature, it gave a median of about 0.75 of the measured value, and 0.6 to 1.15 for eight in ten. Most bulk selenides read about 0.7, as did Ge₂Sb₂Te₅, the best-measured film, while one laboratory's films and two Te-rich glasses mostly read high. It followed the changes among bulk Ge–Ga–Se glasses, but among like tellurides it did worse than assuming none. Other temperatures are unchecked, and many such glasses soften or crystallise below 600 K.", "cautions": ["Some of these results are doubtful; see the notes after them."], "at_300_k_w_per_m_k": 0.167, "along_x_y_and_z_at_300_k_w_per_m_k": [0.173, 0.15, 0.179], "by_temperature_w_per_m_k": {"100 K": 0.153, "150 K": 0.161, "200 K": 0.165, "250 K": 0.166, "300 K": 0.167, "400 K": 0.168, "500 K": 0.169, "600 K": 0.169}, "notes_on_the_results": {"cautions": ["In this cell, some interpolated modes away from Γ are imaginary, and are left out."]}}, "run_times": ["r²SCAN+rVV10 relaxation, perturbation theory and Allen–Feldman sums in our DFT code (98 atoms): 992 s on 16 vCPUs (AMD EPYC)."]}